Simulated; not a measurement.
{"formula": "Ce5P4S", "space_group": "Immm", "property": "orbital make-up of the electronic states", "method": {"name": "r²SCAN, with Löwdin's projections of the states", "program": "our DFT code", "known_error": "In our tests on 61 crystals, our DFT code and VASP agreed within 0.05 eV on a centre and 1 point on a share nine times in ten, but another choice of orbitals often changes a share by 10 to 60% of itself, and typically moves a centre by 0.1 eV, or by 0.3 for an early metal's d and 0.7 for a metal's p."}, "notes": ["Our DFT code projects the states on free atoms' orbitals, made orthogonal by Löwdin's method, and our own script averages over energy, so counts and shares are approximate.", "A shell's centre is the mean energy of the middle 80% of its filled states, over all its element's atoms, and its marks are the means around their 10% and 90% points. Its count includes its share of the bonds, so a formally empty shell has one too.", "Energies are from the Fermi level, and states are counted down to −12 eV, or −17 for Ce 5d, P 3p and S 3p. A shell may have gaps between its marks, so its centre is a mean and needn't be a level. Weight in a distant band can pull a mark far out, and the centre too.", "Densities of states are of both spins, and are converged to about 5%, except beside narrow peaks and in dips. Those at the Fermi level are averaged over about 0.1 eV, so beside a steep edge they take in its tail.", "The rest of the states lies in shells that aren't named, such as most elements' outer s, or in no orbital, as between the atoms. Most metals' empty p shells aren't projected on, so their neighbours' counts and shares take in part of that weight.", "The d shell of Ce is wide enough to take in part of the neighbours' states, so its weight in the filled states and at the Fermi level can be too high.", "These states are calculated without spin–orbit coupling, which would split Ce 4f.", "The remaining notes are on the crystal's structure and ground state.", "r²SCAN leaves the 4f electron of trivalent Ce at the Fermi level, which can make an insulator a metal. A partly filled 4f shell has several states in r²SCAN, and a calculation can end in one that is up to 0.1 eV per atom above the lowest.", "r²SCAN can give a metal moments that are too large, or that the real one lacks, and can choose the wrong order."], "caution": "The crystal's structure or ground state is in some doubt; see the notes after the results.", "structure": {"cell": {"a": 4.188, "b": 5.917, "c": 20.939}, "sites": [["Ce", "2a", 0, 0, 0], ["Ce", "4i", 0, 0, 0.2001], ["Ce", "4i", 0, 0, 0.3978], ["P", "4j", 0.5, 0, 0.0989], ["P", "4j", 0.5, 0, 0.3006], ["S", "2d", 0.5, 0, 0.5]], "relaxed_in": "r²SCAN", "starting_structure": "a calculated one from the Alexandria database"}, "values": {"filled_shells": {"Ce 5d": {"electrons_per_atom": 2.0, "centre_eV": null, "lower_mark_eV": null, "upper_mark_eV": -1.1}, "Ce 4f": {"electrons_per_atom": 1.2, "centre_eV": -0.41, "lower_mark_eV": -2.1, "upper_mark_eV": -0.1}, "P 3p": {"electrons_per_atom": 3.8, "centre_eV": -2.42, "lower_mark_eV": -3.3, "upper_mark_eV": -1.7}, "S 3p": {"electrons_per_atom": 4.6, "centre_eV": -4.3, "lower_mark_eV": -4.8, "upper_mark_eV": -3.3}}, "states_at_the_fermi_level_per_eV_per_atom": 0.52, "mean_states_per_eV_per_atom_in_ranges_from_the_fermi_level": {"−1.5 to 0 eV": 0.43, "−0.3 to 0 eV": 1.28, "0 to 0.3 eV": 0.44, "0 to 1.5 eV": 2.33}, "shares_at_the_fermi_level_percent": {"Ce 4f": 66, "Ce 5d": 29, "P 3p": 3, "the rest": 1}, "states_at_the_fermi_level_per_eV_per_atom_of_its_element": {"Ce 5d": 0.3, "Ce 4f": 0.68, "P 3p": 0.041, "S 3p": 0.02}}, "ground_state": {"method": "r²SCAN", "program": "our DFT code", "energy_above_hull_meV_per_atom": 3, "magnetic_order": "ferromagnetic", "kind_of_order_is_decided_in_this_method": false}, "notes_on_the_results": {"notes": ["Part of Ce 5d lies far down, among the s bands, which pull its lower mark down to −8.8 eV, and can pull its centre too, which comes out at −3.15 eV, so neither is given as a value.", "Within 1.5 eV of the Fermi level the density of states, per eV and atom and averaged over about 0.1 eV, is highest (5.45) at the upper end of that range. Within 1.5 eV of the Fermi level it is lowest (0.006) at −1.10 eV.", "The remaining notes are on the crystal's structure and ground state.", "The magnetic order is undecided, since the lowest states are too close to rank with confidence.", "The magnetic order is in doubt, since the runs that ranked the orders may have filled the orbitals differently."]}, "run_times": {"this_property": ["Our DFT code, r²SCAN single point with density of states (10 atoms, 9×9×9 k-mesh, 16×16×16 k-mesh for the density of states, spin-polarised): 7.0 min on 16 vCPUs (Intel Xeon)."]}}